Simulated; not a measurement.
{"material": "amorphous SiO₂/largely crystalline HfO₂ with an oxide layer of 75% Lu and 25% Sn", "family": "dipole layers between amorphous silica and largely crystalline hafnia", "design": {"dopant": "Sn", "codopant": "Lu", "share": 75}, "added_cations_1e14_per_cm2": {"Lu": 5.44, "Sn": 1.81}, "method": "Learned potentials made this structure. NEP89 quenched the two films, and PET-MAD relaxed them, and then, with every mass set to 25 u, melted the middle of the stack at 5000 K, held it at 3200 K for 4.5 ps, cooled it to 1400 K in 9 ps and then to 100 K, and relaxed it. r²SCAN at 500 eV (PAW, Γ point, dipole correction) then relaxed it for up to 12 steps, towards 0.12 eV/Å. Atoms tagged 0 stayed where the potentials put them, and those tagged 2 moved as one body. The undoped stacks' and crystalline oxides' values were calculated beforehand in the DFT code, with the same PAW files. A threshold shift is the vacuum step of a blank, which is the same stack with a layer of HfO₂, less this stack's.", "check_against_measurements": "This method missed its check: for six elements, differences between mean shifts were 0.32 V off, where 0.25 was allowed and predicting no change gives 0.44. That supports a large change's direction, and not its size. The other quantities are unchecked. No measured shift was compared for Lu. No measured shift was compared for Sn.", "limits": "There is no silicon channel, gate metal or fixed charge, and the layer was put at the interface by hand. The potentials have no explicit long-range electrostatics. PET-MAD's energies favour large dipoles more than r²SCAN's do, so it probably exaggerates differences between layers. The slab's free faces can set its gap. The melt's height is fixed by an assumed volume for each oxide, which the added thickness mostly repeats.", "note": "This is one small glass. Its step scatters from glass to glass by 0.6 to 1.2 V, depending on the layer, so only the mean of many is a prediction. A state's shares are as the DFT code divides it among the atoms, and another division would give other shares.", "zero_of_the_shifts": "The blank only adds HfO₂ to HfO₂, which should shift nothing, yet its vacuum step lies 0.26 ± 0.05 V from that of the stack with no layer, for an unknown cause. So the zero of these shifts is unsure by about that much, and those from the blank were mostly more negative than the measured ones.", "threshold_shift_of_all_cells_V": {"mean": -0.332, "standard_error": 0.072, "cells": 120, "mean_from_the_stack_with_no_layer": -0.061}, "r2SCAN": {"vacuum_step_hafnia_less_silica_eV": -1.033, "slab_gap_eV": 3.031, "highest_filled_state_shares": {"Si": 0.0, "O": 0.92, "Hf": 0.04, "Lu": 0.04, "Sn": 0.0}, "lowest_empty_state_shares": {"Si": 0.0, "O": 0.54, "Hf": 0.06, "Lu": 0.1, "Sn": 0.3}, "threshold_shift_V": 0.181, "largest_force_left_eV_per_angstrom": 0.115, "dopants": {"Lu": {"effective_coordination_number": 5.17, "oxygen_bond_angstrom": 2.203, "share_of_its_oxygens_on_Si": 0.21, "share_of_its_oxygens_on_Hf": 0.79}, "Sn": {"effective_coordination_number": 4.37, "oxygen_bond_angstrom": 1.984, "share_of_its_oxygens_on_Si": 0.33, "share_of_its_oxygens_on_Hf": 0.67}}, "Si_O_Si_bridges": 44, "oxygens_on_one_Si": 8, "O_O_bonds": 0}, "structure_from_the_learned_potentials": {"cell_angstrom": [10.5, 10.5, 29.0], "elements": "Si O Si O O O O O O Si O O O O Si Si O Si O Si O O O O Si O Si Si O O Si O O Si Si Si O O O Si O Si O O O Si Si Si Si O O O O O O O O O O O Si Si O O Si O O Si O O O O O O O Hf Hf O O Hf O O O Hf O O Hf O Hf O O Hf O Hf O O Hf Hf O O Hf O O Hf O O O O Hf Hf Hf O O O O O Hf O Hf O O O O O O O O Hf Hf O O O Hf Hf Hf O O O O O O Hf Hf O Lu Sn O O Lu Lu O O O O O O Sn O Lu O Lu O O Lu O", "tags": "000101000011010100011110011110011111011001010010000110010001110111100011112121111121212121212111112212112121222211122122222112111221221212221222111111111111111111111", "positions_angstrom": [[9.522, 5.212, 6.386], [1.116, 10.161, 7.597], [8.882, 2.516, 6.38], [2.3, 9.493, 11.553], [2.77, 6.05, 5.554], [8.273, 2.972, 12.428], [8.828, 3.955, 5.602], [6.67, 3.954, 8.952], [2.35, 8.626, 5.672], [1.227, 9.735, 6.007], [0.135, 7.607, 12.994], [9.624, 5.28, 12.496], [7.623, 1.512, 6.112], [4.118, 8.173, 10.09], [9.323, 7.994, 6.326], [3.371, 4.409, 9.122], [2.025, 3.406, 5.291], [4.542, 7.228, 8.837], [2.175, 1.933, 7.342], [3.068, 0.397, 11.104], [8.417, 1.178, 10.516], [0.724, 1.795, 9.474], [2.332, 1.782, 11.555], [5.944, 7.46, 8.018], [6.15, 8.318, 6.638], [4.436, 0.352, 11.882], [9.608, 6.814, 11.999], [10.427, 8.081, 9.342], [2.9, 0.393, 9.451], [8.635, 5.38, 7.754], [1.447, 2.0, 5.885], [7.389, 9.36, 10.712], [6.137, 2.355, 10.875], [7.557, 8.834, 12.265], [9.367, 3.929, 11.68], [1.38, 2.726, 10.659], [1.71, 0.561, 5.164], [4.227, 3.073, 9.361], [6.166, 8.677, 13.127], [3.375, 7.465, 6.122], [9.518, 6.581, 5.544], [7.415, 1.796, 11.647], [7.717, 8.217, 6.218], [4.3, 5.712, 9.428], [3.365, 7.484, 7.748], [2.111, 4.739, 6.268], [2.584, 8.131, 10.7], [8.258, 4.146, 8.729], [6.875, 0.624, 7.279], [3.033, 4.495, 7.563], [9.944, 7.774, 7.832], [6.975, 0.862, 12.857], [0.241, 3.133, 11.698], [5.924, 9.937, 6.731], [8.842, 2.826, 7.977], [9.837, 9.527, 9.801], [4.935, 7.755, 5.667], [0.576, 4.932, 6.766], [10.242, 9.147, 5.638], [1.522, 8.075, 9.478], [8.399, 10.248, 9.746], [5.763, 2.693, 9.35], [5.98, 1.523, 8.271], [9.907, 6.972, 10.415], [5.403, 7.688, 14.281], [8.906, 4.282, 10.186], [8.092, 7.311, 12.222], [1.67, 0.915, 8.494], [10.326, 1.927, 6.008], [8.086, 10.448, 8.124], [2.057, 4.087, 10.04], [2.34, 6.845, 11.644], [8.991, 3.565, 19.445], [5.305, 7.029, 17.875], [1.438, 4.734, 23.831], [0.973, 6.97, 16.494], [8.443, 6.179, 22.301], [0.386, 7.918, 18.223], [7.19, 8.948, 19.127], [10.297, 5.182, 19.614], [1.293, 3.281, 15.885], [1.517, 0.899, 20.038], [6.686, 2.344, 21.825], [10.081, 1.7, 19.432], [1.431, 2.291, 23.769], [4.172, 6.865, 13.67], [3.187, 3.586, 23.408], [1.466, 6.119, 20.177], [6.688, 3.593, 23.412], [3.191, 2.211, 17.682], [4.941, 9.985, 23.828], [1.401, 9.516, 18.958], [10.185, 7.586, 21.81], [2.891, 2.627, 19.627], [8.14, 1.202, 20.129], [2.8, 6.562, 17.382], [3.332, 6.514, 19.393], [10.133, 9.069, 14.494], [6.691, 10.313, 22.015], [8.444, 9.991, 23.826], [6.352, 0.281, 19.297], [3.191, 5.057, 22.016], [5.082, 3.993, 16.396], [7.093, 3.287, 19.809], [10.188, 10.312, 22.004], [3.41, 4.443, 18.98], [3.186, 2.336, 21.82], [3.165, 8.526, 19.21], [4.941, 0.928, 22.306], [10.191, 8.84, 23.394], [1.439, 0.925, 22.293], [10.18, 2.34, 21.814], [7.889, 6.78, 17.663], [0.182, 0.503, 14.644], [6.582, 4.827, 18.756], [8.439, 2.298, 23.777], [4.941, 6.176, 22.304], [9.729, 7.58, 15.792], [3.192, 8.839, 23.398], [6.701, 7.592, 21.819], [3.194, 7.585, 21.815], [3.193, 10.309, 22.007], [4.935, 4.737, 23.836], [0.165, 5.283, 17.593], [6.349, 6.686, 15.108], [1.44, 7.543, 23.764], [4.819, 1.174, 20.206], [6.78, 6.953, 19.407], [6.665, 5.489, 16.692], [8.451, 7.548, 23.776], [6.69, 5.064, 22.022], [0.993, 3.366, 19.579], [8.439, 0.932, 22.299], [1.44, 6.171, 22.297], [5.129, 1.896, 16.654], [4.934, 2.294, 23.782], [10.008, 1.953, 17.421], [4.946, 7.544, 23.774], [8.44, 4.742, 23.833], [10.19, 5.058, 22.012], [5.062, 6.292, 20.302], [6.696, 8.841, 23.404], [10.186, 3.588, 23.404], [1.442, 9.985, 23.819], [8.872, 8.716, 17.57], [9.994, 3.713, 16.556], [8.714, 9.635, 13.112], [1.629, 8.38, 15.007], [8.368, 0.991, 14.552], [3.017, 4.425, 16.76], [8.618, 9.857, 15.792], [4.794, 8.934, 15.148], [8.573, 6.141, 20.193], [6.455, 1.34, 15.328], [3.771, 1.254, 15.223], [8.195, 4.216, 16.038], [2.193, 7.002, 13.591], [9.997, 10.265, 18.789], [4.119, 8.74, 17.186], [5.258, 10.492, 17.651], [5.112, 0.243, 13.836], [6.522, 2.123, 18.319], [1.787, 5.706, 15.05], [1.758, 1.175, 15.934], [2.144, 10.01, 17.257]]}, "structure_after_r2SCAN": {"cell_angstrom": [10.5, 10.5, 29.0], "elements": "Si O Si O O O O O O Si O O O O Si Si O Si O Si O O O O Si O Si Si O O Si O O Si Si Si O O O Si O Si O O O Si Si Si Si O O O O O O O O O O O Si Si O O Si O O Si O O O O O O O Hf Hf O O Hf O O O Hf O O Hf O Hf O O Hf O Hf O O Hf Hf O O Hf O O Hf O O O O Hf Hf Hf O O O O O Hf O Hf O O O O O O O O Hf Hf O O O Hf Hf Hf O O O O O O Hf Hf O Lu Sn O O Lu Lu O O O O O O Sn O Lu O Lu O O Lu O", "tags": "000101000011010100011110011110011111011001010010000110010001110111100011112121111121212121212111112212112121222211122122222112111221221212221222111111111111111111111", "positions_angstrom": [[9.522, 5.212, 6.386], [1.116, 10.161, 7.597], [8.882, 2.516, 6.38], [2.34, 9.504, 11.559], [2.77, 6.05, 5.554], [8.316, 3.036, 12.411], [8.828, 3.955, 5.602], [6.67, 3.954, 8.952], [2.35, 8.626, 5.672], [1.227, 9.735, 6.007], [0.128, 7.735, 12.944], [9.624, 5.366, 12.484], [7.623, 1.512, 6.112], [4.128, 8.189, 10.074], [9.323, 7.994, 6.326], [3.375, 4.414, 9.12], [2.025, 3.406, 5.291], [4.542, 7.228, 8.837], [2.175, 1.933, 7.342], [3.08, 0.417, 11.086], [8.456, 1.242, 10.48], [0.724, 1.811, 9.465], [2.313, 1.783, 11.54], [5.944, 7.46, 8.018], [6.15, 8.318, 6.638], [4.466, 0.429, 11.822], [9.605, 6.904, 11.983], [10.436, 8.119, 9.331], [2.898, 0.393, 9.44], [8.635, 5.38, 7.754], [1.447, 2.0, 5.885], [7.379, 9.432, 10.649], [6.156, 2.401, 10.867], [7.58, 8.936, 12.203], [9.401, 4.011, 11.668], [1.38, 2.745, 10.648], [1.71, 0.561, 5.164], [4.224, 3.074, 9.351], [6.184, 8.855, 13.047], [3.375, 7.465, 6.122], [9.518, 6.581, 5.544], [7.459, 1.87, 11.602], [7.717, 8.217, 6.218], [4.3, 5.716, 9.429], [3.365, 7.484, 7.748], [2.111, 4.739, 6.268], [2.592, 8.151, 10.67], [8.258, 4.146, 8.729], [6.875, 0.624, 7.279], [3.033, 4.495, 7.563], [9.944, 7.774, 7.832], [7.025, 0.956, 12.822], [0.269, 3.206, 11.696], [5.924, 9.937, 6.731], [8.842, 2.826, 7.977], [9.864, 9.573, 9.792], [4.935, 7.755, 5.667], [0.576, 4.932, 6.766], [10.242, 9.147, 5.638], [1.532, 8.132, 9.45], [8.428, 10.298, 9.728], [5.76, 2.698, 9.341], [5.98, 1.523, 8.271], [9.916, 7.014, 10.398], [5.383, 7.922, 14.183], [8.925, 4.317, 10.172], [8.085, 7.398, 12.186], [1.67, 0.915, 8.494], [10.326, 1.927, 6.008], [8.086, 10.448, 8.124], [2.062, 4.101, 10.035], [2.308, 6.861, 11.594], [8.948, 3.927, 19.28], [5.276, 7.406, 17.762], [1.394, 5.151, 23.698], [0.972, 7.304, 16.414], [8.399, 6.596, 22.168], [0.371, 8.26, 18.119], [7.164, 9.319, 18.987], [10.257, 5.528, 19.511], [1.272, 3.575, 15.768], [1.49, 1.259, 19.903], [6.642, 2.76, 21.692], [10.042, 2.054, 19.285], [1.387, 2.707, 23.636], [4.136, 7.135, 13.568], [3.143, 4.003, 23.275], [1.425, 6.481, 20.05], [6.644, 4.01, 23.279], [3.166, 2.549, 17.534], [4.897, 10.401, 23.695], [1.373, 9.874, 18.838], [10.141, 8.003, 21.677], [2.868, 2.966, 19.482], [8.108, 1.581, 20.004], [2.8, 6.886, 17.265], [3.291, 6.848, 19.27], [10.149, 9.337, 14.372], [6.647, 10.73, 21.882], [8.4, 10.408, 23.693], [6.329, 0.648, 19.182], [3.147, 5.474, 21.883], [5.068, 4.315, 16.284], [7.057, 3.646, 19.676], [10.144, 10.729, 21.871], [3.388, 4.781, 18.868], [3.142, 2.753, 21.687], [3.112, 8.87, 19.084], [4.897, 1.344, 22.173], [10.147, 9.257, 23.261], [1.395, 1.341, 22.16], [10.136, 2.757, 21.681], [7.857, 7.11, 17.534], [0.182, 0.78, 14.506], [6.528, 5.176, 18.634], [8.395, 2.715, 23.644], [4.897, 6.592, 22.172], [9.732, 7.884, 15.7], [3.148, 9.255, 23.265], [6.657, 8.008, 21.686], [3.151, 8.001, 21.682], [3.149, 10.726, 21.874], [4.891, 5.153, 23.703], [0.153, 5.627, 17.486], [6.326, 6.914, 14.989], [1.396, 7.96, 23.63], [4.788, 1.588, 20.064], [6.738, 7.322, 19.267], [6.679, 5.769, 16.577], [8.407, 7.964, 23.643], [6.646, 5.48, 21.889], [0.96, 3.715, 19.427], [8.395, 1.348, 22.166], [1.396, 6.587, 22.164], [5.118, 2.232, 16.536], [4.89, 2.71, 23.649], [9.944, 2.295, 17.282], [4.902, 7.961, 23.641], [8.396, 5.158, 23.7], [10.146, 5.474, 21.879], [5.023, 6.688, 20.176], [6.652, 9.258, 23.271], [10.142, 4.004, 23.271], [1.398, 10.401, 23.686], [8.863, 9.04, 17.465], [9.997, 4.064, 16.446], [8.769, 9.756, 12.964], [1.641, 8.657, 14.873], [8.401, 1.301, 14.494], [2.998, 4.754, 16.621], [8.632, 10.141, 15.67], [4.805, 9.18, 15.057], [8.532, 6.506, 20.06], [6.464, 1.659, 15.241], [3.782, 1.548, 15.09], [8.194, 4.535, 15.921], [2.166, 7.212, 13.516], [9.965, 10.617, 18.668], [4.096, 9.085, 17.088], [5.22, 10.844, 17.55], [5.142, 0.465, 13.788], [6.515, 2.47, 18.179], [1.766, 5.965, 15.001], [1.77, 1.486, 15.78], [2.098, 10.33, 17.116]]}, "run_times": ["melt and quench of 2 cells with the learned potential PET-MAD, 64 runs (165 atoms): 3,863 to 7,156 s each on 4 vCPUs (AMD EPYC).", "r²SCAN relaxation, 128 runs (165 atoms): 141 to 1,082 s each on 16 vCPUs (AMD EPYC, Intel Xeon).", "HSE06 single point, 4 runs (165 atoms): 471 to 678 s each on 16 vCPUs (AMD EPYC)."]}